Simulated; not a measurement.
{"formula": "BaLa2CoS5", "space_group": "I4/mcm", "property": "a calculation that gave no result", "of": {"calculation": "the dielectric response"}, "method": {"name": "the dielectric response, for the crystal as relaxed in r²SCAN", "program": "dft"}, "notes": ["Perturbation theory here doesn't take r²SCAN with spin. So this calculation moves atoms for the vibrations and the Born charges, and takes the electronic permittivity from HSE06, or failing that from PBEsol. It also repeats the whole in PBEsol, for comparison.", "The remaining notes are on the crystal's structure and ground state.", "r²SCAN can choose the wrong magnetic order, or give one to a crystal that really has none."], "caution": "The crystal's structure or ground state is in some doubt; see the notes after the results.", "structure": {"cell": {"a": 7.985, "c": 13.603}, "sites": [["Ba", "4a", 0, 0, 0.25], ["La", "8h", 0.1643, 0.6643, 0], ["Co", "4b", 0, 0.5, 0.25], ["S", "4c", 0, 0, 0], ["S", "16l", 0.147, 0.647, 0.3624]], "relaxed_in": "r²SCAN", "starting_structure": "a measured one from the Crystallography Open Database"}, "ground_state": {"method": "r²SCAN", "program": "dft", "energy_above_hull_meV_per_atom": 0, "magnetic_order": "antiferromagnetic"}, "notes_on_the_results": {"notes": ["The electrons settled in another state.", "The remaining notes are on the crystal's structure and ground state.", "Without a U, the gap in r²SCAN of a compound with moments on an open d shell can be several times too narrow."]}, "run_times": {"this_calculation": ["r²SCAN single point with Berry-phase polarisation (18 atoms, 5×5×5 k-mesh, spin-polarised): 3.8 min on 16 vCPUs (AMD EPYC)."]}}